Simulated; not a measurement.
{"formula": "YNb2Fe9", "space_group": "R-3m", "property": "orbital make-up of the electronic states", "method": {"name": "r²SCAN, with Löwdin's projections of the states", "program": "our DFT code", "known_error": "In our tests on 61 crystals, our DFT code and VASP agreed within 0.05 eV on a centre and 1 point on a share nine times in ten, but another choice of orbitals often changes a share by 10 to 60% of itself, and typically moves a centre by 0.1 eV, or by 0.3 for an early metal's d and 0.7 for a metal's p."}, "notes": ["Our DFT code projects the states on free atoms' orbitals, made orthogonal by Löwdin's method, and our own script averages over energy, so counts and shares are approximate.", "A shell's centre is the mean energy of the middle 80% of its filled states, over all its element's atoms, and its marks are the means around their 10% and 90% points. Its count includes its share of the bonds, so a formally empty shell has one too.", "Energies are from the Fermi level, and states are counted down to −12 eV, or −17 for Y 4d and Nb 4d. A shell may have gaps between its marks, so its centre is a mean and needn't be a level. Weight in a distant band can pull a mark far out, and the centre too.", "Densities of states are of both spins, and are converged to about 5%, except beside narrow peaks and in dips. Those at the Fermi level are averaged over about 0.1 eV, so beside a steep edge they take in its tail.", "The rest of the states lies in shells that aren't named, such as most elements' outer s, or in no orbital, as between the atoms. Most metals' empty p shells aren't projected on, so their neighbours' counts and shares take in part of that weight.", "The d shell of Y is wide enough to take in part of the neighbours' states, so its weight in the filled states and at the Fermi level can be too high.", "The remaining notes are on the crystal's structure and ground state.", "r²SCAN puts the magnetic metals Cr, Fe and Co too low in energy beside many of their compounds, so one that has been made can seem unstable, most of all where that element is among its competing phases.", "r²SCAN can give a metal moments that are too large, or that the real one lacks, and can choose the wrong order."], "values": {"filled_shells": {"Y 4d": {"electrons_per_atom": 2.4, "centre_eV": -2.43, "lower_mark_eV": -4.8, "upper_mark_eV": -0.7}, "Nb 4d": {"electrons_per_atom": 4.3, "centre_eV": -2.56, "lower_mark_eV": -4.6, "upper_mark_eV": -0.6}, "Fe 3d": {"electrons_per_atom": 6.8, "centre_eV": -2.51, "lower_mark_eV": -4.3, "upper_mark_eV": -0.9}}, "states_at_the_fermi_level_per_eV_per_atom": 0.59, "mean_states_per_eV_per_atom_in_ranges_from_the_fermi_level": {"−1.5 to 0 eV": 1.12, "−0.3 to 0 eV": 0.56, "0 to 0.3 eV": 0.73, "0 to 1.5 eV": 0.89}, "shares_at_the_fermi_level_percent": {"Fe 3d": 51, "Nb 4d": 29, "Y 4d": 4, "the rest": 16}, "states_at_the_fermi_level_per_eV_per_atom_of_its_element": {"Y 4d": 0.25, "Nb 4d": 1.04, "Fe 3d": 0.4}}, "structure": {"cell": {"a": 4.954, "c": 23.734}, "sites": [["Y", "3a", 0, 0, 0], ["Nb", "6c", 0, 0, 0.1443], ["Fe", "3b", 0, 0, 0.5], ["Fe", "6c", 0, 0, 0.3332], ["Fe", "18h", 0.1655, 0.8345, 0.2477]], "relaxed_in": "r²SCAN", "starting_structure": "a calculated one from the Alexandria database"}, "ground_state": {"method": "r²SCAN", "program": "our DFT code", "energy_above_hull_meV_per_atom": 7, "magnetic_order": "ferrimagnetic"}, "notes_on_the_results": {"notes": ["Within 1.5 eV of the Fermi level the density of states, per eV and atom and averaged over about 0.1 eV, is highest (1.71) at the lower end of that range. Within 1.5 eV of the Fermi level it is lowest (0.56) at −0.15 eV."]}, "run_times": {"this_property": ["Our DFT code, r²SCAN single point with density of states (12 atoms, 9×9×9 k-mesh, 16×16×16 k-mesh for the density of states, spin-polarised): 1.7 min on 16 vCPUs (AMD EPYC)."]}}